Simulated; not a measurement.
{"formula": "SrAg2Al2", "space_group": "I4/mmm", "property": "Bader charges", "method": {"name": "r²SCAN, with Bader's analysis of the density", "program": "our DFT code", "known_error": "In our tests on over 100 crystals, our DFT code's and VASP's mean charges of an element differed by 0.01 e in the median, and by about 0.3 e at most, in perchlorates, where our DFT code's match a calculation with all the electrons."}, "notes": ["A Bader charge is not an oxidation state: in a salt it's usually smaller, and in an alloy it also counts how the atoms share the space.", "Our own script averages the atoms' charges, and gives any maximum of the density on a bond between two like atoms of a non-metal or metalloid to those atoms.", "Electrons between the atoms, as in an electride, count as an atom's unless the density has a maximum there."], "values": {"mean_charges_e": {"Sr": 1.4, "Ag": -1.66, "Al": 0.96}, "mean_basin_volumes_Å3": {"Sr": 19.7, "Ag": 30.8, "Al": 14.6}}, "structure": {"cell": {"a": 4.366, "c": 11.599}, "sites": [["Sr", "2a", 0, 0, 0], ["Ag", "4e", 0, 0, 0.3772], ["Al", "4d", 0, 0.5, 0.25]], "relaxed_in": "r²SCAN", "starting_structure": "a calculated one from the Open Quantum Materials Database"}, "ground_state": {"method": "r²SCAN", "program": "our DFT code", "energy_above_hull_meV_per_atom": 49, "magnetic_order": "none"}, "run_times": {"this_property": ["Our DFT code, r²SCAN single point with Bader charges (5 atoms, 864 k-points): 16 s on 4 vCPUs (Intel Xeon)."]}}